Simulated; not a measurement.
{"formula": "BiF5", "space_group": "I4/m", "property": "lattice thermal conductivity", "of": {"temperature_K": 600}, "method": {"name": "the phonons' Boltzmann equation with three-phonon, four-phonon and isotope scattering, and wave-like tunnelling between branches, on forces from r²SCAN+rVV10", "program": "The DFT code, phono3py 4.13 and FourPhonon 1.3, with our own scripts for the force constants", "known_error": "Our test against measurement left out runs that failed such a check."}, "notes": ["An element's sites are numbered in the order in which the structure lists them.", "Wavevectors q are in the reciprocal axes of the conventional cell.", "The vibrations are calculated without spin–orbit coupling, which can shift them with such heavy atoms.", "The remaining notes are on the crystal's structure and ground state.", "The gap of a halide in r²SCAN+rVV10 is typically 25 to 35% too narrow, by our tests."], "caution": "Some of these results are doubtful; see the notes after them.", "structure": {"cell": {"a": 6.29, "c": 4.26}, "sites": [["Bi", "2a", 0, 0, 0], ["F", "2b", 0, 0, 0.5], ["F", "8h", 0.1019, 0.2955, 0]], "relaxed_in": "r²SCAN+rVV10", "starting_structure": "a measured one from the Crystallography Open Database"}, "values": {"conductivity_W_per_m_K": null}, "ground_state": {"method": "r²SCAN+rVV10", "program": "dft", "energy_above_hull_meV_per_atom": 0, "magnetic_order": "none"}, "notes_on_the_results": {"notes": ["The conductivity isn't settled, since the fitted force constants miss the harmonic forces by 6.5%, where the limit is 5%. That is a failure of the fit, which can come of displacing a loosely held atom too far, and isn't a finding about the crystal.", "Its phonons' widths are on average 39.0% of their frequencies, counting none as over 100%, where we trust this perturbation theory only up to 8%. Without four-phonon scattering, whose calculated rates are unsure once they are so high, the mean width would be 23.7%. Much of the heat would pass by tunnelling between modes, which this method overestimates in a crystal of weakly bound layers, chains or molecules. The solution itself came to 0.76 W/(m K), as a mean over directions. That and the figures below may be far off, and count as no values. In our tests, crystals that were too anharmonic mostly came out at 0.4 to 0.9 times their measured conductivities, but CuI at 4 times. The force constants were fitted to the forces in 156 randomly displaced supercells, with Born charges found by perturbation theory with r²SCAN.", "By direction, the solution came to 0.70 W/(m K) in the plane of a and b, and 0.89 along c. The lowest isn't settled, since much of it is tunnelling between modes, which this method overestimates across weakly bound layers or chains.", "The heat capacity is 2.81 MJ/(m³ K). In displacements as large as classical thermal motion's, the cubic forces are 28% of the harmonic ones. The strongest bonds set that figure, which says little of a loosely held atom. Over all the modes, most of which carry little heat, the phonons' widths are on average 39.0% of their frequencies, and would be 23.7% without four-phonon scattering. Four-phonon collisions make 42% of the scattering of those that carry the heat.", "Half of the heat is carried by phonons below 53 cm⁻¹, and nine tenths below 470, in a spectrum that reaches 624 and whose widest gap runs from 251 to 445. Half is carried by free paths of over 0.89 nm, in modes that hold 1.7% of the heat capacity. Half is carried by phonons that are faster than 3.7 km/s, and half by those that live longer than 0.25 ps. These medians follow whichever modes still carry the heat, so more scattering can raise them.", "By frequency, in steps of 50 cm⁻¹ from zero, the shares of the heat are 47, 23, 7, 7, 4, 0, 0, 0, 0 and 10%, with 3% above 500. By branch, counted from the lowest at each wavevector, the first 6 carry 11, 14, 42, 3, 1 and 3%, and the other 12 together 26%.", "These are the 8 modes with the largest shares of the heat on this mesh of 2,106 wavevectors, each with its number of equivalent wavevectors, its frequency, speed and lifetime, and their joint share: branch 3 at q = (0, 0, 1/13), ×2, 37 cm⁻¹, 6.0 km/s, 3.8 ps, 4.7%; branch 3 at q = (1/9, 0, 1/13), ×8, 39 cm⁻¹, 5.9 km/s, 1.0 ps, 4.0%; branch 3 at q = (1/9, 1/9, 1/13), ×8, 40 cm⁻¹, 5.7 km/s, 1.1 ps, 3.6%; branch 3 at q = (2/9, 0, 1/13), ×8, 41 cm⁻¹, 5.6 km/s, 0.72 ps, 2.0%; branch 3 at q = (2/9, 1/9, 1/13), ×8, 42 cm⁻¹, 5.5 km/s, 0.70 ps, 1.8%; branch 3 at q = (1/9, 0, 2/13), ×8, 72 cm⁻¹, 5.2 km/s, 0.68 ps, 1.6%; branch 3 at q = (1/9, 2/9, 1/13), ×8, 43 cm⁻¹, 5.4 km/s, 0.65 ps, 1.6%; branch 3 at q = (1/9, 1/9, 2/13), ×8, 73 cm⁻¹, 5.1 km/s, 0.62 ps, 1.4%. The modes nearest Γ also stand for the longer waves that the mesh misses, so their shares, and those of the lowest frequencies, depend on the mesh. The four-phonon rates are sampled at random, so the lifetime and share of a mode that is scattered mostly that way can be far off.", "It would be 37% higher without four-phonon scattering, the same with one isotope of each element, and 1% lower by relaxation times, which treat every collision as resisting the flow. Tunnelling between modes gives 64% of it, or 0.49 W/(m K), which is left out of the shares of the heat above. Our own correction for the longest sound waves, which phono3py's mesh samples poorly, gives 2% of the conductivity. In grains of 100 nm, whose walls scatter every phonon, it is 0.75 W/(m K), or 99% as much. Of the heat in those grains, tunnelling aside, half is carried below 54 cm⁻¹ and nine tenths below 472, and the lowest three branches carry 66%. Tunnelling isn't calculated again for the mean values without four-phonon scattering, with one isotope of each element and in grains, but is held at 0.49 W/(m K).", "By the fitted force constants, the lowest optical mode at Γ is 107 cm⁻¹, moving the atoms mostly along c, with 100% of its kinetic energy on F (100% on F2); and the lowest mode of the waves that double the cell, at q = (1/2, 1/2, 0), is 29 cm⁻¹, moving the atoms mostly along c, with 79% of its kinetic energy on Bi and 21% on F (15% on F2). Under 40 cm⁻¹ the fit can be off by tens of cm⁻¹, and can hide a weak instability.", "At 600 K its phonons are strongly damped. Heat then also shifts their frequencies, which is left out, and can change the value by a third or more.", "A separate calculation of its harmonic spectrum, by frozen waves, found no imaginary mode at its own wavevectors.", "The remaining notes are on the crystal's structure and ground state.", "Its volume ends 8% smaller than in the measured structure from which it began. The calculation leaves out thermal and zero-point expansion.", "Learned potentials relaxed some other structures of this formula and put them higher, and DFT didn't calculate them, so one may still be lower."]}, "run_times": {"this_property": ["Drawing of randomly displaced supercells: 1 s on 4 vCPUs (Intel Xeon).", "r²SCAN+rVV10 single point, 158 runs: from 5 s (18 atoms, 2×2×2 k-mesh) to 20 s (30 atoms, 12 k-points) on 4 vCPUs (AMD EPYC), summing to 30 min.", "r²SCAN+rVV10 single point, 2 runs (30 atoms, 16 k-points): 7 to 12 s each on 16 vCPUs (AMD EPYC).", "r²SCAN DFPT permittivity and Born charges with their ground state (6 atoms, 108 k-points, further k-points of its own for the field's response): 13 s on 4 vCPUs (AMD EPYC).", "phono3py and FourPhonon, phonon Boltzmann transport with three-phonon scattering and randomly sampled four-phonon processes, after a fit of force constants to given forces (6 atoms, 2,106 three-phonon q-points): 3.7 min on 16 vCPUs (AMD EPYC).", "Together these used 3.1 vCPU-hours."]}}